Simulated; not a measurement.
{"formula": "CoTi4Se8", "space_group": "C2/m", "property": "plasma frequency and Fermi velocity", "method": {"name": "r²SCAN", "program": "The DFT code and BoltzTraP2 26.3.1", "known_error": "In our tests on 28 metals, its plasma frequencies missed the measured ones by 13% in the median and were mostly too high, most of all in the magnets Fe and FeSn, at 1.7 and 2.6 times the measured."}, "notes": ["BoltzTraP2 interpolated the bands from 216 irreducible k-points. The sums over the Fermi surface are at 300 K, without spin–orbit coupling. The plasma frequency is Drude's, unscreened. All electrons are taken to have one mean free path λ, which isn't calculated. Correlations that make electrons heavier are left out.", "These are the figures of the magnetic order that is given, and can change much with that order.", "The remaining notes are on the crystal's structure and ground state.", "Without a U, r²SCAN can turn an insulating sulfide or selenide with moments into a metal, as r²SCAN did GaV₄S₈ in our tests, though most such metals had no gap in HSE06 either.", "r²SCAN can give a metal moments that are too large, or that the real one lacks, and can choose the wrong order."], "caution": "The crystal's structure or ground state is in some doubt; see the notes after the results.", "structure": {"cell": {"a": 11.996, "b": 7.161, "c": 8.594, "beta": 133.91}, "sites": [["Co", "2a", 0, 0, 0], ["Ti", "4h", 0, 0.2609, 0.5], ["Ti", "4i", 0.2521, 0, 0.0069], ["Se", "4i", 0.0396, 0, 0.3326], ["Se", "4i", 0.456, 0, 0.6683], ["Se", "8j", 0.2062, 0.2506, 0.1684]], "relaxed_in": "r²SCAN", "starting_structure": "a calculated one, made by putting other elements into a structure from the Materials Project or the Crystallography Open Database and relaxing it with the learned potential PET-OMat"}, "values": {"plasma_frequency_eV": 1.9, "rms_fermi_velocity_1e5_m_per_s": 2.86, "resistivity_times_mean_free_path_1e-16_ohm_m2": 40.4, "lowest_plasma_frequency_eV": 1.11, "highest_plasma_frequency_eV": 2.23, "resistivity_times_mean_free_path_along_best_axis_1e-16_ohm_m2": 29.9, "resistivity_times_mean_free_path_along_worst_axis_1e-16_ohm_m2": 99.2, "spin_polarisation_of_current_percent": -31}, "ground_state": {"method": "r²SCAN", "program": "dft", "energy_above_hull_meV_per_atom": 0, "magnetic_order": "ferromagnetic", "kind_of_order_is_decided_in_this_method": false}, "notes_on_the_results": {"notes": ["The plasma frequency is 2.23 eV along b, 2.16 at 5° from the normal to the ab plane and 1.11 at 5° from a, with a root mean square of 1.90.", "The resistivity times λ is 29.9 × 10⁻¹⁶ Ω m² along b, 32.5 at 6° from the normal to the ab plane and 99.2 at 6° from a, with a harmonic mean of 40.4.", "The mean plasma frequency is 1.12 eV for the majority spin and 1.54 eV for the minority spin, which add in squares. In these sums the two spins have 0.12 and 0.22 states per eV and atom, with root-mean-square velocities of 2.81 and 2.89 × 10⁵ m/s. With one relaxation time, the current's spin polarisation is 31%, in favour of the minority spin.", "The remaining notes are on the crystal's structure and ground state.", "The magnetic order is undecided, since the lowest states are too close to rank with confidence."]}, "run_times": {"this_property": ["r²SCAN single point with band energies, 3 runs (13 atoms, 384 k-points, spin-polarised): from 48 s (bands at 88 k-points) to 98 s (bands at 320 k-points) on 16 vCPUs, summing to 3.4 min.", "BoltzTraP2, band interpolation and Boltzmann transport, 2 runs (13 atoms, 14 bands): 4 s (88 irreducible k-points) and 4 s (216 irreducible k-points) on 4 vCPUs (AMD EPYC).", "Together these used 55 vCPU-minutes."]}}